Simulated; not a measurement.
{"formula": "SrCa(SO4)2", "space_group": "P-3m1", "property": "Bader charges", "method": {"name": "r²SCAN, with Bader's analysis of the density", "program": "our DFT code", "known_error": "In our tests on over 100 crystals, our DFT code's and VASP's mean charges of an element differed by 0.01 e in the median, and by about 0.3 e at most, in perchlorates, where our DFT code's match a calculation with all the electrons."}, "notes": ["A Bader charge is not an oxidation state: in a salt it's usually smaller, and in an alloy it also counts how the atoms share the space.", "Our own script averages the atoms' charges, and gives any maximum of the density on a bond between two like atoms of a non-metal or metalloid to those atoms.", "The remaining notes are on the crystal's structure and ground state.", "The gap in r²SCAN is typically 20 to 30% too narrow, by our tests."], "structure": {"cell": {"a": 5.276, "c": 7.378}, "sites": [["Sr", "1a", 0, 0, 0], ["Ca", "1b", 0, 0, 0.5], ["S", "2d", "1/3", "2/3", 0.2139], ["O", "2d", "1/3", "2/3", 0.0147], ["O", "6i", 0.1807, 0.8193, 0.2812]], "relaxed_in": "r²SCAN", "starting_structure": "a calculated one from the Alexandria database"}, "values": {"mean_charges_e": {"Sr": 1.73, "Ca": 1.7, "S": 4.11, "O": -1.46}, "mean_basin_volumes_Å3": {"Sr": 17.1, "Ca": 12.4, "S": 3.4, "O": 16.6}}, "ground_state": {"method": "r²SCAN", "program": "our DFT code", "energy_above_hull_meV_per_atom": 48, "magnetic_order": "none"}, "notes_on_the_results": {"notes": ["The basins leave out 5% of the cell, where the density is under 0.001 electrons per bohr³."]}, "run_times": {"this_property": ["Our DFT code, r²SCAN single point with Bader charges (12 atoms, 240 k-points): 19 s on 4 vCPUs (AMD EPYC)."]}}